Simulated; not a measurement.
{"formula": "Cu2AlF6", "space_group": "Pnnm", "property": "effective masses", "method": {"name": "r²SCAN without spin–orbit coupling or phonons, as the bare bands' conductivity masses, averaged over each edge's carriers at 300 K", "program": "The DFT code and BoltzTraP2 26.3.1", "known_error": "We have no test on magnets or on bands as narrow as its electrons' and holes', whose masses depend strongly on the functional, and whose real carriers often hop as small polarons."}, "notes": ["A carrier's mass is the harmonic mean over directions.", "The distance to the next band is the least at one k-point, among the states within 0.1 eV of the edge.", "A density-of-states mass is that of one band with both spins which would hold as many carriers.", "Spin–orbit coupling splits a degenerate valence top, and can make the holes' density-of-states mass lighter.", "The moments are held in their order, which a real crystal may have lost at 300 K. Another order, even of nearly the same energy, can halve or double a heavy mass.", "Values are capped at 50 mₑ. A heavier mass is only rough, and the interpolation's noise can make it far too light.", "Coordinates of k are in the reciprocal axes of the conventional cell.", "The remaining notes are on the crystal's structure and ground state.", "r²SCAN can choose the wrong magnetic order, or give one to a crystal that really has none."], "caution": "Some of these results are doubtful; see the notes after them.", "structure": {"cell": {"a": 4.883, "b": 5.352, "c": 8.405}, "sites": [["Cu", "4e", 0, 0, 0.194], ["Al", "2c", 0, 0.5, 0], ["F", "4g", 0.1679, 0.1941, 0], ["F", "8h", 0.2244, 0.6215, 0.152]], "relaxed_in": "r²SCAN", "starting_structure": "a calculated one from the Alexandria database"}, "values": {"electron_mass_mₑ": 22, "electron_masses_by_direction_mₑ": {"along c": 9.1, "along b": "over 50", "along a": "over 50"}, "electron_density_of_states_mass_mₑ": 24, "effective_density_of_conduction_states_at_300_K_per_cm3": 3e+21, "conduction_bottom_at": "zone-boundary point k = (0.5, 0.5, 0.5)", "distance_to_the_next_conduction_band_of_its_spin_eV": 0.0, "distance_to_the_conduction_bottom_of_the_other_spin_eV": 2.07, "hole_mass_mₑ": 29, "hole_masses_by_direction_mₑ": {"along c": 16, "along a": 39, "along b": "over 50"}, "hole_density_of_states_mass_mₑ": 19, "effective_density_of_valence_states_at_300_K_per_cm3": 2.1e+21, "valence_top_at": "zone-boundary point k = (0, 0.5, 0.5)", "distance_to_the_next_valence_band_of_its_spin_eV": 0.0, "distance_to_the_valence_top_of_the_other_spin_eV": 1.1}, "ground_state": {"method": "r²SCAN", "program": "dft", "energy_above_hull_meV_per_atom": 90, "magnetic_order": "ferromagnetic"}, "notes_on_the_results": {"notes": ["Electrons, whose edge lies at the zone-boundary point k = (0.5, 0.5, 0.5): 9.06 mₑ along c, 73 along b and 85 along a, with a harmonic mean of 22.1. Their density-of-states mass, that of one band with both spins which would hold as many carriers as all their valleys do, is 24.4 mₑ. Two bands of one spin meet at the edge, to within 5 meV. The other spin's edge lies about 2.07 eV higher.", "Holes, whose edge lies at the zone-boundary point k = (0, 0.5, 0.5): 15.6 mₑ along c, 39.3 along a and 79 along b, with a harmonic mean of 29.3. Their density-of-states mass, that of one band with both spins which would hold as many carriers as all their valleys do, is 18.9 mₑ. Two bands of one spin meet at the edge, to within 5 meV. The other spin's edge lies about 1.10 eV lower.", "The gap of these bands, 0.10 eV, is well under HSE06's, 0.52, but HSE06 can overstate the gaps of such compounds, so either may be the nearer.", "The remaining notes are on the crystal's structure and ground state.", "Without a U, the gap in r²SCAN of a compound with moments on an open d shell can be several times too narrow."]}, "run_times": {"this_property": ["r²SCAN single point with band energies, 6 runs (18 atoms, 192 k-points, spin-polarised): from 14 s (bands at 2 k-points) to 39 s (bands at 320 k-points) on 16 vCPUs (AMD EPYC), summing to 2.7 min.", "BoltzTraP2, band interpolation and Boltzmann transport (18 atoms, 4 bands, 441 irreducible k-points): 5 s on 4 vCPUs (AMD EPYC).", "Together these used 43 vCPU-minutes."]}}